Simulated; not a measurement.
{"formula": "Cs3Sn2GeBr9", "space_group": "P-3m1", "property": "band gap", "method": {"name": "HSE06, without phonons or spin–orbit coupling, but for the values that name the coupling", "program": "dft", "known_error": "In our tests on 31 oxides and halides of Zn, Cd, Ga, In, Ge, Sn or Sb, HSE06's gap was nearly always narrower than the measured one, by 0.55 eV on average."}, "notes": ["The change that spin–orbit coupling makes to the gap is from HSE06 made self-consistent with it.", "If this is a halide perovskite, its gap with the coupling is far too narrow: in our tests by 0.5 eV with germanium, and in static cubic cells by 1.1 to 2.1 with tin and 1.5 with lead.", "The remaining notes are on the crystal's structure and ground state.", "The ground state's two gaps alone don't show whether spin–orbit coupling has inverted the bands."], "values": {"band_gap_eV": 0.75, "gap_type": "direct", "valence_top_at": "A", "conduction_bottom_at": "A", "least_direct_gap_eV": 0.75, "band_gap_with_spin_orbit_eV": 0.44, "least_direct_gap_with_spin_orbit_eV": 0.44}, "structure": {"cell": {"a": 8.024, "c": 9.83}, "sites": [["Cs", "1a", 0, 0, 0], ["Cs", "2d", "1/3", "2/3", 0.3359], ["Sn", "2d", "1/3", "2/3", 0.8261], ["Ge", "1b", 0, 0, 0.5], ["Br", "3e", 0.5, 0, 0], ["Br", "6i", 0.1617, 0.8383, 0.6609]], "relaxed_in": "r²SCAN+rVV10", "starting_structure": "a calculated one from the Alexandria database"}, "ground_state": {"method": "r²SCAN+rVV10", "program": "dft", "energy_above_hull_meV_per_atom": 15, "band_gap_eV": 0.47, "band_gap_with_spin_orbit_eV": 0.19, "magnetic_order": "none"}, "run_times": {"this_property": ["HSE06 single point with band energies, 2 runs (15 atoms, bands at 1 k-point): 16 s (36 k-points) and 24 s (9 k-points) on 16 vCPUs.", "HSE06 single point (15 atoms, 18 k-points): 16 s on 16 vCPUs (Intel Xeon).", "HSE06+SOC single point (15 atoms, 18 k-points): 1.9 min on 16 vCPUs (Intel Xeon).", "HSE06+SOC single point with band energies (15 atoms, 18 k-points, bands at 4 k-points): 3.0 min on 32 vCPUs (Intel Xeon).", "Together these used 2.3 vCPU-hours."]}}